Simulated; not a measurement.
{"material": "amorphous SmYO₃ on 4H-SiC", "family": "amorphous insulators on GaN and silicon carbide", "design": {"channel": "4H-SiC", "host": "Y", "guest": "Sm", "share": 0.5, "nitrogen": 0}, "what": "one cell of amorphous SmYO₃", "formula": "Sm19Y19O57", "method": "Quenched from the melt with the learned potential PET-MAD, which also gave the vibrations, and relaxed with its cell in r²SCAN (our DFT code). The gap with vibrations is from one snapshot, so its difference from the gap at rest is noisy. A gap is at Γ. It passes over one filled level for every 20 anions, and up to as many empty ones that are spread over fewer than ten atoms. The optical permittivity is from r²SCAN in VASP.", "check_against_measurements": {"summary": "Barriers for holes were compared with 18 photoemission values from three groups, mostly of simple oxides on GaN. A change of insulator within one group's values was 0.63 eV off, against 1.03 eV for predicting no change, but among the metal oxides alone it was hardly better than predicting no change. Barriers for electrons failed the same check (1.6 eV off, no better than no change), and oxynitrides, the interface's own dipole and the other properties are unchecked.", "properties": {"barrier for holes": {"bar": "missed, with an error in a change of 0.63 eV, where 0.5 was allowed and predicting no change gives 1.03", "least_change_taken_as_resolved": "0.65 eV"}}, "failed": {"barrier for electrons": "an error in a change of 1.63 eV, against a bar of 0.50 and 1.60 for predicting no change"}}, "known_limit": "Against 12 measured cases on GaN and SiC, ten of this method's conduction edges were within about 0.8 eV, as often high as low. MgO's was about 3 eV too low, and that of an oxide of Al and Ti 1.5 eV too high. So a change in the barrier for electrons between insulators was no better than predicting none. Where our DFT code holds a lanthanide's 4f shell in the core, it uses pslibrary's PAW files with an added f projector. That projector was set by agreement with VASP, so a repeat in VASP isn't wholly independent.", "caveats": ["The learned potential treated Sm as Y. DFT has Sm with its 4f shell in the core, so the edges leave out any 4f levels.", "By our own rule, a cell is partly crystallised if its cations' strongest Bragg peak is over half a perfect crystal's. Glassy ones have 0.15 to 0.4 of it, and some lie between.", "The hybrid's gaps of these glasses can miss those of real films by about 2 eV either way. Silica's is 9.9 eV against a measured 8.9 (Afanas'ev and Stesmans, 2000), and MgO's barriers on GaN are 2.3 eV for holes and 0.1 for electrons, against a measured 1.2 and 2.8 (Supardan and colleagues, 2019)."], "quench_ps": 14.1, "partly_crystallised": true, "density_g_cm3": 6.101, "optical_permittivity_zz": 3.913, "gap_ev": {"r2scan": 4.067, "hse06": 5.033, "dielectric_dependent_pbe0": 5.813, "dielectric_dependent_pbe0_with_vibrations": 5.651}, "cations": {"Sm": {"anions_around": 6.211, "median_bond_angstrom": 2.367}, "Y": {"anions_around": 6.0, "median_bond_angstrom": 2.28}}, "largest_force_left_ev_angstrom": 0.037, "structure_from_learned_potential": {"lattice_angstrom": [[11.342, 0.0, 0.0], [0.0, 11.342, 0.0], [0.0, 0.0, 11.342]], "sites_fractional": [["Y", 0.3503, 0.3686, 0.2807], ["Sm", 0.7613, 0.9161, 0.144], ["O", 0.2906, 0.7011, 0.2594], ["Sm", 0.4117, 0.629, 0.5455], ["O", 0.8956, 0.494, 0.1558], ["O", 0.3132, 0.2666, 0.8671], ["O", 0.7132, 0.9947, 0.7853], ["Sm", 0.2824, 0.0888, 0.9079], ["O", 0.2588, 0.4965, 0.9366], ["Y", 0.8571, 0.1249, 0.3413], ["O", 0.3365, 0.4976, 0.6773], ["O", 0.2318, 0.7359, 0.5074], ["Sm", 0.1569, 0.3793, 0.8213], ["O", 0.7617, 0.7721, 0.4117], ["O", 0.9121, 0.1204, 0.7516], ["O", 0.9323, 0.6507, 0.5533], ["O", 0.8504, 0.7442, 0.1173], ["O", 0.4553, 0.0004, 0.8783], ["O", 0.5963, 0.7797, 0.8942], ["Y", 0.8178, 0.6359, 0.2722], ["Sm", 0.4135, 0.3759, 0.9887], ["O", 0.4109, 0.4908, 0.1454], ["Y", 0.0113, 0.675, 0.7219], ["O", 0.4034, 0.7705, 0.693], ["Y", 0.2525, 0.3635, 0.5474], ["O", 0.3815, 0.7154, 0.0196], ["Y", 0.724, 0.3879, 0.0973], ["O", 0.3273, 0.5007, 0.4236], ["O", 0.0807, 0.4417, 0.4505], ["Y", 0.2022, 0.1242, 0.2291], ["Sm", 0.9747, 0.1576, 0.0296], ["Y", 0.3558, 0.6353, 0.8341], ["Y", 0.9357, 0.4246, 0.569], ["Y", 0.4152, 0.124, 0.484], ["O", 0.5709, 0.2756, 0.0409], ["O", 0.5197, 0.4998, 0.8528], ["O", 0.9987, 0.4826, 0.7541], ["Sm", 0.5578, 0.886, 0.7296], ["O", 0.0118, 0.2041, 0.2259], ["O", 0.6689, 0.2525, 0.751], ["O", 0.8713, 0.726, 0.846], ["Sm", 0.1601, 0.6095, 0.3805], ["Sm", 0.3088, 0.8645, 0.3728], ["Y", 0.6056, 0.8966, 0.3939], ["O", 0.2784, 0.9902, 0.5266], ["O", 0.1789, 0.025, 0.767], ["O", 0.0219, 0.3085, 0.9271], ["Sm", 0.8876, 0.9278, 0.8236], ["O", 0.6499, 0.5236, 0.2451], ["O", 0.2583, 0.2321, 0.3938], ["O", 0.902, 0.9736, 0.0091], ["O", 0.5105, 0.2684, 0.3545], ["O", 0.1854, 0.7096, 0.7835], ["Y", 0.0012, 0.3922, 0.2757], ["Y", 0.6849, 0.623, 0.8303], ["Y", 0.7503, 0.1183, 0.6276], ["O", 0.0099, 0.7224, 0.3162], ["O", 0.5989, 0.8025, 0.1885], ["O", 0.3531, 0.2214, 0.1442], ["O", 0.4433, 0.0075, 0.3192], ["O", 0.1655, 0.4678, 0.2236], ["Sm", 0.0586, 0.0955, 0.6356], ["Y", 0.4913, 0.6478, 0.2332], ["Sm", 0.0413, 0.8544, 0.1624], ["Sm", 0.9396, 0.8402, 0.4604], ["Y", 0.4985, 0.8651, 0.0223], ["O", 0.7974, 0.2359, 0.9805], ["O", 0.911, 0.9496, 0.2709], ["O", 0.7615, 0.4855, 0.6885], ["O", 0.8367, 0.4882, 0.4066], ["O", 0.6931, 0.0355, 0.295], ["O", 0.4821, 0.7478, 0.4074], ["O", 0.5846, 0.0112, 0.5579], ["O", 0.1486, 0.0692, 0.0485], ["Sm", 0.5346, 0.3902, 0.6879], ["Sm", 0.672, 0.3762, 0.3924], ["Sm", 0.9293, 0.6171, 0.0039], ["Y", 0.2393, 0.6046, 0.0967], ["O", 0.4135, 0.2677, 0.6059], ["O", 0.1717, 0.9443, 0.2717], ["O", 0.7489, 0.2701, 0.2471], ["O", 0.8064, 0.2645, 0.5017], ["O", 0.9025, 0.0354, 0.5101], ["O", 0.1, 0.2861, 0.6442], ["Sm", 0.2287, 0.8596, 0.6685], ["Sm", 0.7341, 0.6207, 0.5449], ["O", 0.6182, 0.0223, 0.0649], ["Sm", 0.8483, 0.3493, 0.8284], ["O", 0.014, 0.8724, 0.6576], ["Y", 0.6391, 0.1371, 0.9127], ["Y", 0.5517, 0.1485, 0.2058], ["O", 0.7828, 0.4923, 0.9412], ["O", 0.0881, 0.7071, 0.0474], ["O", 0.6514, 0.7303, 0.6661], ["O", 0.573, 0.5004, 0.5265]]}, "structure_after_r2scan": {"lattice_angstrom": [[11.059, 0.089, 0.265], [0.089, 11.336, 0.036], [0.265, 0.036, 11.857]], "sites_fractional": [["Y", 0.3309, 0.3651, 0.283], ["Sm", 0.7505, 0.9252, 0.1182], ["O", 0.2777, 0.7073, 0.2663], ["Sm", 0.4072, 0.6162, 0.5519], ["O", 0.9055, 0.5067, 0.1455], ["O", 0.3659, 0.2657, 0.8588], ["O", 0.7032, 0.0047, 0.7727], ["Sm", 0.2547, 0.0958, 0.9126], ["O", 0.2675, 0.496, 0.9537], ["Y", 0.8535, 0.1255, 0.3295], ["O", 0.3157, 0.4768, 0.682], ["O", 0.222, 0.7279, 0.5231], ["Sm", 0.1859, 0.3843, 0.8243], ["O", 0.7711, 0.784, 0.4039], ["O", 0.9007, 0.1351, 0.7232], ["O", 0.9634, 0.6453, 0.5365], ["O", 0.8661, 0.7616, 0.1126], ["O", 0.3807, 0.9353, 0.8584], ["O", 0.5911, 0.7834, 0.8904], ["Y", 0.8219, 0.6492, 0.259], ["Sm", 0.4338, 0.3779, 0.9985], ["O", 0.4131, 0.4853, 0.1617], ["Y", 0.0095, 0.6568, 0.7132], ["O", 0.4088, 0.7441, 0.6968], ["Y", 0.2389, 0.3561, 0.5448], ["O", 0.3961, 0.6977, 0.0394], ["Y", 0.7398, 0.4013, 0.0968], ["O", 0.3207, 0.4893, 0.4295], ["O", 0.0736, 0.4138, 0.4417], ["Y", 0.2048, 0.1068, 0.2525], ["Sm", 0.9797, 0.1473, 0.0554], ["Y", 0.356, 0.6427, 0.8548], ["Y", 0.9177, 0.4009, 0.5483], ["Y", 0.4148, 0.1205, 0.4778], ["O", 0.595, 0.2736, 0.056], ["O", 0.5162, 0.5095, 0.8488], ["O", 0.0154, 0.4976, 0.8335], ["Sm", 0.5499, 0.8872, 0.723], ["O", 0.0314, 0.2063, 0.2404], ["O", 0.6762, 0.2599, 0.7596], ["O", 0.8766, 0.7326, 0.8385], ["Sm", 0.1378, 0.6016, 0.3966], ["Sm", 0.2982, 0.8583, 0.3939], ["Y", 0.6075, 0.8945, 0.38], ["O", 0.2764, 0.993, 0.5492], ["O", 0.1329, 0.0238, 0.7826], ["O", 0.0992, 0.2368, 0.9241], ["Sm", 0.8941, 0.9355, 0.8038], ["O", 0.652, 0.5352, 0.2423], ["O", 0.2509, 0.2192, 0.4046], ["O", 0.8469, 0.0227, 0.9694], ["O", 0.5051, 0.2635, 0.3418], ["O", 0.175, 0.6982, 0.7916], ["Y", 0.984, 0.3913, 0.2729], ["Y", 0.6905, 0.6288, 0.8265], ["Y", 0.7423, 0.1229, 0.6201], ["O", 0.0037, 0.7193, 0.3072], ["O", 0.5888, 0.8126, 0.1886], ["O", 0.3434, 0.2204, 0.1508], ["O", 0.4121, 0.0121, 0.3121], ["O", 0.1613, 0.4673, 0.2335], ["Sm", 0.0677, 0.1007, 0.6203], ["Y", 0.4858, 0.6549, 0.2287], ["Sm", 0.0572, 0.8529, 0.1678], ["Sm", 0.9663, 0.8458, 0.4625], ["Y", 0.4764, 0.8659, 0.0103], ["O", 0.8309, 0.2646, 0.9823], ["O", 0.9139, 0.0006, 0.1958], ["O", 0.8176, 0.5059, 0.6841], ["O", 0.8396, 0.4953, 0.3963], ["O", 0.6827, 0.0416, 0.2774], ["O", 0.4852, 0.7423, 0.4087], ["O", 0.582, 0.0088, 0.5404], ["O", 0.1606, 0.0276, 0.0813], ["Sm", 0.5074, 0.3677, 0.7076], ["Sm", 0.6582, 0.3849, 0.3839], ["Sm", 0.9515, 0.6213, 0.9861], ["Y", 0.2392, 0.5968, 0.1141], ["O", 0.3974, 0.2541, 0.6007], ["O", 0.1248, 0.9419, 0.3358], ["O", 0.7937, 0.2938, 0.2468], ["O", 0.7888, 0.2665, 0.4918], ["O", 0.8997, 0.0398, 0.4959], ["O", 0.0734, 0.3091, 0.6546], ["Sm", 0.2307, 0.8613, 0.6977], ["Sm", 0.7453, 0.6295, 0.5379], ["O", 0.5832, 0.0278, 0.041], ["Sm", 0.8743, 0.3548, 0.8191], ["O", 0.0175, 0.8675, 0.6489], ["Y", 0.6878, 0.1433, 0.9189], ["Y", 0.5272, 0.1429, 0.1933], ["O", 0.7769, 0.5023, 0.9394], ["O", 0.1113, 0.7144, 0.0446], ["O", 0.6767, 0.7418, 0.6705], ["O", 0.5837, 0.4929, 0.5467]]}, "run_times": ["r²SCAN and HSE06 on the channel's crystal in our DFT code (8 atoms): 8 s on 16 vCPUs (Intel Xeon).", "melt, quench and vibrations of the glass with PET-MAD, 6 runs (95 atoms): 977 to 1,296 s each on 4 vCPUs (AMD EPYC, Intel Xeon).", "r²SCAN relaxation of the glass in our DFT code, 6 runs (95 atoms): 99 to 874 s each on 16 vCPUs (AMD EPYC, Intel Xeon).", "levels of the glass in our DFT code, once with HSE06 and twice with dielectric-dependent PBE0, 6 runs (95 atoms): 330 to 660 s each on 16 vCPUs (Intel Xeon).", "melt and quench of the insulator on the channel with PET-MAD, 10 runs (270 atoms): 1,157 to 1,485 s each on 16 vCPUs (AMD EPYC).", "r²SCAN relaxation of the stack in our DFT code, 10 runs (366 atoms): 312 to 832 s each on 16 vCPUs (Intel Xeon)."]}